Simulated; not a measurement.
{"formula": "RbFe3P3O8F6", "space_group": "C2/c", "property": "band gap", "method": {"name": "HSE06, without phonons or spin–orbit coupling", "program": "dft", "known_error": "In our tests on 44 magnetic insulators of 3d metals, HSE06 missed the measured gap, mostly an edge of absorption, by 0.7 eV on average, and was usually too wide."}, "notes": ["Excitations within a partly filled d shell can absorb light far below this gap.", "Coordinates of k are in the reciprocal axes of the conventional cell.", "The remaining notes are on the crystal's structure and ground state.", "r²SCAN+U can choose the wrong magnetic order, or give one to a crystal that really has none."], "values": {"band_gap_eV": 3.83, "gap_type": "direct", "valence_top_at": "Γ", "conduction_bottom_at": "Γ", "least_direct_gap_eV": 3.83, "sizes_of_the_largest_moments_within_atomic_spheres_μB": {"Fe": 3.46}}, "structure": {"cell": {"a": 19.874, "b": 7.58, "c": 7.816, "beta": 102.13}, "sites": [["Rb", "4e", 0, 0.1621, 0.25], ["Fe", "4c", 0.25, 0.25, 0], ["Fe", "8f", 0.1634, 0.476, 0.3053], ["P", "4e", 0, 0.6254, 0.25], ["P", "8f", 0.1704, 0.1494, 0.582], ["O", "8f", 0.0568, 0.4727, 0.6982], ["O", "8f", 0.1436, 0.2476, 0.4138], ["O", "8f", 0.1874, 0.2673, 0.7421], ["O", "8f", 0.2258, 0.0151, 0.5777], ["F", "8f", 0.0293, 0.2372, 0.8959], ["F", "8f", 0.105, 0.039, 0.6063], ["F", "8f", 0.1693, 0.38, 0.0587]], "relaxed_in": "r²SCAN+U (U = 2.5 eV on Fe)", "starting_structure": "a calculated one from the Materials Project"}, "ground_state": {"method": "r²SCAN+U", "program": "dft", "energy_above_hull_meV_per_atom": 1, "band_gap_eV": 3.21, "magnetic_order": "antiferromagnetic"}, "notes_on_the_results": {"notes": ["The valence bands are as high at the zone-boundary point k = (1, 0, 0), to within 0.01 eV."]}, "run_times": {"this_property": ["HSE06 single point with band energies (42 atoms, 15 k-points, bands at 5 k-points, spin-polarised): 98 s on 32 vCPUs (AMD EPYC)."]}}